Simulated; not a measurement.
{"formula": "CaZn3In", "space_group": "Cmme", "property": "orbital make-up of the electronic states", "method": {"name": "r²SCAN, with Löwdin's projections of the states", "program": "our DFT code", "known_error": "In our tests on 61 crystals, our DFT code and VASP agreed within 0.05 eV on a centre and 1 point on a share nine times in ten, but another choice of orbitals often changes a share by 10 to 60% of itself, and typically moves a centre by 0.1 eV, or by 0.3 for an early metal's d and 0.7 for a metal's p."}, "notes": ["Our DFT code projects the states on free atoms' orbitals, made orthogonal by Löwdin's method, and our own script averages over energy, so counts and shares are approximate.", "A shell's centre is the mean energy of the middle 80% of its filled states, over all its element's atoms, and its marks are the means around their 10% and 90% points. Its count includes its share of the bonds, so a formally empty shell has one too.", "In our tests against measurement (in arXiv:1505.05245 and arXiv:2007.11150), r²SCAN put the d states of Zn and Cd 1.6 to 3.2 eV too high.", "Energies are from the Fermi level, and states are counted down to −17 eV. A shell may have gaps between its marks, so its centre is a mean and needn't be a level. Weight in a distant band can pull a mark far out, and the centre too.", "Densities of states are of both spins, and are converged to about 5%, except beside narrow peaks and in dips. Those at the Fermi level are averaged over about 0.1 eV, so beside a steep edge they take in its tail.", "The empty d shell of Ca is projected on for the shares, and not for the counts.", "The d shell of Ca is wide enough to take in part of the neighbours' states, so its weight at the Fermi level can be too high.", "These states are calculated without spin–orbit coupling, which would split In 5p."], "caution": "Some of these results are doubtful; see the notes after them.", "values": {"filled_shells": {"Zn 3d": {"electrons_per_atom": 10.0, "centre_eV": -7.46, "lower_mark_eV": -7.9, "upper_mark_eV": -7.0}, "In 5s": {"electrons_per_atom": 1.5, "centre_eV": -5.66, "lower_mark_eV": -8.9, "upper_mark_eV": -1.8}, "In 5p": {"electrons_per_atom": 3.2, "centre_eV": -2.84, "lower_mark_eV": -7.1, "upper_mark_eV": -0.5}}, "states_at_the_fermi_level_per_eV_per_atom": 0.37, "mean_states_per_eV_per_atom_in_ranges_from_the_fermi_level": {"−1.5 to 0 eV": 0.42, "−0.3 to 0 eV": 0.39, "0 to 0.3 eV": 0.37, "0 to 1.5 eV": 0.3}, "shares_at_the_fermi_level_percent": {"Ca 3d": 27, "In 5p": 24, "In 5s": 2, "Zn 3d": 1, "the rest": 45}, "states_at_the_fermi_level_per_eV_per_atom_of_its_element": {"Ca 3d": 0.49, "Zn 3d": 0.008, "In 5s": 0.045, "In 5p": 0.45}}, "structure": {"cell": {"a": 6.076, "b": 11.122, "c": 6.034}, "sites": [["Ca", "4g", 0, 0.25, 0.2552], ["Zn", "4a", 0.25, 0, 0], ["Zn", "8m", 0, 0.1404, 0.7774], ["In", "4b", 0.25, 0, 0.5]], "relaxed_in": "r²SCAN", "starting_structure": "a calculated one from the Alexandria database"}, "ground_state": {"method": "r²SCAN", "program": "our DFT code", "energy_above_hull_meV_per_atom": 56, "magnetic_order": "none"}, "notes_on_the_results": {"notes": ["Within 1.5 eV of the Fermi level the density of states, per eV and atom and averaged over about 0.1 eV, is highest (0.53) at −0.70 eV. It stays above half of that from −2.48 to +1.13 eV, which reaches beyond those 1.5 eV. Within 1.5 eV of the Fermi level it is lowest (0.16) at the upper end of that range.", "The rest of the states lies in shells that aren't named, such as most elements' outer s, or in no orbital, as between the atoms. At the Fermi level it is so large that the named shells are a poor description. Most metals' empty p shells aren't projected on, so their neighbours' counts and shares take in part of that weight."]}, "run_times": {"this_property": ["Our DFT code, r²SCAN single point with density of states, 2 runs (10 atoms, 294 k-points, 1,859-point k-mesh for the density of states): 26 to 28 s each on 16 vCPUs (AMD EPYC).", "Of these, the runs added for the analysis of the shells (methods run: r²SCAN) used 7.5 vCPU-minutes.", "Of these, the runs added for the analysis of the Fermi level (methods run: r²SCAN) used 6.9 vCPU-minutes.", "A calculation may also rest on runs that weren't added for it."]}}